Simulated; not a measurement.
{"fragment": "Mo(CH2CHCH)Cp(CO)2", "formula": "MoC10H9O2", "abbreviations": {"Cp": "cyclopentadienyl, C5H5"}, "face": "Mo(110)", "about": "Part of a network of reactions for the thermal atomic layer deposition of Mo on itself. The slab was cut from the crystal at rev-vdW-DF2's lattice (a = 3.149 Å), and is 6.7 Å thick, with its lowest 50% of atoms held. In rev-vdW-DF2's tests of this slab with Cl, CO and an adatom, a finer k-mesh than the energies' moved an energy of adsorption by up to 0.03 eV (1.5%), a wider cell (where the site was the same) by 0.02 eV (0.8%), and more held layers by 0.02 eV (0.9%), where the percentages are of those energies' mean size. ", "method": "Plane-wave PAW DFT. rev-vdW-DF2 made the structures and vibrations, from starts that learned potentials proposed, and r²SCAN+rVV10, optB88-vdW and RPBE are single points on those structures. optB88-vdW is close kin to rev-vdW-DF2, so their agreement shows little, and RPBE has no dispersion, so it binds large fragments too weakly. A star marks what is adsorbed. Each fragment is alone in its cell on a clean face, where a film that grows is crowded and rough. Energies are electronic, with no zero-point energy unless they say so. The slab is Mo100, with its lowest 50 atoms held, in a cell of 1.75 nm² by 25 Å, with a dipole correction. Its k-mesh is 2×2 shifted for structures and 3×3 for energies, which are extrapolated from a Gaussian smearing of 0.2 eV. Each energy had a search for lower electronic states. rev-vdW-DF2's also tested for a magnet, and the other methods have spin only where it found one. Free molecules and solids were relaxed in rev-vdW-DF2 too, in cells and meshes of their own, and each method has one cutoff for them and the slab. Atoms count as bonded within 1.22 times the sum of their covalent radii plus 0.1 Å, and hollows of different stacking aren't told apart. Wavenumbers are with the slab held still, so by the reduced mass the stretch of a bond to one of its atoms is too low, by up to about half where that atom is much the lighter.", "search": "The learned potential PET-MAD relaxed 112 starts, which were made by docking it at random sites. It then tried 96 changes to the lowest. Another learned potential relaxed 144 more starts. DFT relaxed 4 of the proposed structures.", "known_errors": ["Against 9 binding energies of H, O and small molecules on Ru, Rh and Ir, derived from measurements, the mean absolute error was 0.33 eV (29% of the mean size) in rev-vdW-DF2, 0.49 (43%) in r²SCAN+rVV10, 0.33 (29%) in optB88-vdW and 0.29 (25%) in RPBE. In rev-vdW-DF2, all of them were too strong. RPBE's error is mostly that of NH₃ and two alkanes, which it binds too weakly or not at all. In rev-vdW-DF2, 7 differences between them of over 0.2 eV (0.61 on average) were 25% off, and 100% had the right sign. So rev-vdW-DF2 missed our pass mark (0.2 eV and 25%, with differences under 50% off and 85% right in sign). Trends between faces are barely tested. No measured case had a halogen, a precursor or a large ligand, or was on Mo or a compound.", "In all 26 whole reactions that were checked against tabulated enthalpies (of metal halides, carbonyls and RuO₄), all four methods put the way from the gaseous precursor to the film too far uphill, by a mean 1.6 to 1.9 eV a molecule (47% to 57% of the mean size). Their spread doesn't show this error, and how it's shared among the steps is unknown.", "A random 75 early fragments were searched again, about three times as hard and from another seed. In rev-vdW-DF2 that found a state over 0.1 eV lower (3% of a mean formation energy) in 6 of them, by at most 0.8 eV. The larger ones among them had had about 50 to 65 starts on PET-MAD, where later ones have 112."], "first_starts_that_became_something_else_on_PET-MAD": {"Mo(CH2CHCH)Cp(CO)* + CO*": 12, "Mo(CHCHCH)Cp(CO)2* + H*": 10, "Mo(CH2CHCHCO)Cp(CO)*": 4, "Mo(CH2CCH)Cp(CO)2* + H*": 3, "others": 23}, "formation_energy_eV": {"reaction": "Mo(solid) + 10 CH4(g) + 2 H2O(g) → Mo(CH2CHCH)Cp(CO)2* + 17.5 H2(g)", "rev-vdW-DF2": 6.89, "r²SCAN+rVV10": 8.01, "optB88-vdW": 6.9, "RPBE": 10.8, "range": "3.91 eV, 48% of their mean size (1.12 eV without RPBE)", "signs": "agree"}, "in_rev-vdW-DF2": {"bonded": "Mo to 3 Mo; C to 3 Mo (×3); H to 1 Mo; C to 1 Mo; C to 2 Mo; O to 2 Mo; O to 1 Mo", "bonds_to_the_slab_Å": {"Mo1–Mo(s)": [2.68, 2.9, 3.03], "C12–Mo(s)": [2.22, 2.32, 2.41], "H13–Mo(s)": [2.07], "C14–Mo(s)": [2.22], "C16–Mo(s)": [2.35, 2.42], "C19–Mo(s)": [2.14, 2.29, 2.34], "O20–Mo(s)": [2.15, 2.27], "C21–Mo(s)": [2.14, 2.35, 2.35], "O22–Mo(s)": [2.07]}, "own_bonds_Å": {"Mo1–C2": 2.35, "Mo1–C4": 2.35, "C2–C4": 1.42, "Mo1–C6": 2.33, "C4–C6": 1.43, "Mo1–C8": 2.33, "C6–C8": 1.42, "Mo1–C10": 2.33, "C2–C10": 1.43, "C8–C10": 1.42, "Mo1–C12": 2.46, "C12–H13": 1.15, "C12–C14": 1.46, "C14–C16": 1.45, "Mo1–C19": 2.03, "C19–O20": 1.36, "Mo1–C21": 2.07, "C21–O22": 1.32}, "bader_charge_e": -2.67, "bader_charges_e": {"Mo1": 1.18, "C2": -0.13, "C4": -0.11, "C6": -0.11, "C8": -0.1, "C10": -0.14, "C12": -0.67, "C14": -0.17, "C16": -0.34, "C19": -0.23, "O20": -1.09, "C21": -0.13, "O22": -1.08}, "work_function_eV": {"clean": 4.84, "with_it": 4.14}, "d_band_centre_of_the_bonded_atoms_when_clean_eV": -0.2, "largest_move_of_a_slab_atom_Å": 0.17, "wavenumbers_cm-1": "53 61 85 129 137 147 158 181 196 243 293 306 321 333 343 346 349 377 388 398 420 431 451 512 534 574 588 595 682 702 748 803 819 821 825 839 897 917 948 969 995 1005 1047 1053 1055 1076 1112 1151 1152 1245 1247 1323 1349 1349 1355 1412 1421 2461 2608 3015 3029 3131 3142 3151 3153 3162", "poses_and_their_eV_above_it_on_the_structures_mesh": [["Mo to 3 Mo; C to 3 Mo (×3); H to 1 Mo; C to 1 Mo; C to 2 Mo; O to 2 Mo; O to 1 Mo", 0.0], ["Mo to 3 Mo; C to 3 Mo (×3); H to 1 Mo; C to 1 Mo; C to 2 Mo; O to 2 Mo (×2)", 0.04], ["Mo to 4 Mo; C to 2 Mo (×3); C to 3 Mo (×2); O to 2 Mo; O to 1 Mo", 0.21], ["Mo to 3 Mo; C to 3 Mo (×4); H to 1 Mo; C to 1 Mo; O to 2 Mo; O to 1 Mo", 0.27]], "structure_Å": "Mo1 0.00 0.00 2.32; C2 -0.93 0.44 4.44; H3 -1.86 1.00 4.53; C4 -0.82 -0.97 4.30; H5 -1.64 -1.68 4.25; C6 0.57 -1.30 4.18; H7 0.97 -2.29 4.04; C8 1.31 -0.09 4.25; H9 2.39 0.01 4.18; C10 0.39 0.99 4.40; H11 0.64 2.04 4.46; C12 -0.86 2.22 1.69; H13 -1.92 1.99 2.06; C14 -0.47 3.48 2.31; H15 -1.16 3.98 3.00; C16 0.82 4.10 2.05; H17 1.71 3.40 2.11; H18 0.99 5.02 2.62; C19 1.83 0.17 1.46; O20 3.15 0.22 1.76; C21 -0.43 -1.88 1.58; O22 -0.56 -3.09 2.10; Mo(s) 1.22 -1.28 0.02; Mo(s) 0.40 1.39 0.06; Mo(s) -1.60 -1.08 -0.01; Mo(s) -0.57 4.06 0.16; Mo(s) -2.38 1.47 0.10; Mo(s) 2.16 3.94 0.04; Mo(s) 3.05 1.46 0.01; Mo(s) 4.02 -1.11 0.13; Mo(s) -0.58 -3.73 0.13"}, "run_times": ["a search for a fragment's poses with the learned potential PET-MAD (122 atoms): 1,646 s on 16 vCPUs (AMD EPYC).", "relaxations with a learned potential, and not DFT (122 atoms): 27 s on one shared H100.", "rev-vdW-DF2 relaxation of a slab, 5 runs (100 to 122 atoms): 112 to 1,188 s each on 16 vCPUs (AMD EPYC).", "rev-vdW-DF2 single point on a slab, with a search for lower electronic states, 4 runs (100 to 122 atoms): 64 to 732 s each on 16 vCPUs (AMD EPYC).", "r²SCAN+rVV10 single point on a slab, with a search for lower electronic states, 2 runs (100 to 122 atoms): 253 to 445 s each on 16 vCPUs (AMD EPYC).", "optB88-vdW single point on a slab, with a search for lower electronic states, 2 runs (100 to 122 atoms): 78 to 127 s each on 16 vCPUs (AMD EPYC).", "RPBE single point on a slab, with a search for lower electronic states, 2 runs (100 to 122 atoms): 63 to 145 s each on 16 vCPUs (AMD EPYC).", "rev-vdW-DF2 force constants of an adsorbate by finite differences in the DFT code, 4 runs (122 atoms): 1,421 to 1,787 s each on 16 vCPUs (AMD EPYC)."]}